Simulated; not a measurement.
{"material": "amorphous C₅₇H₄₃ at 1.825 g/cm³", "nominal_atomic_percent": {"C": 57.0, "H": 43.0}, "how_its_cells_were_made": "Learned potentials (NEPs) cooled 6 melts of about 144 atoms (starting temperature 4000 K) at 8.8 to 140 K/ps, at the stated density. Of several coolings of each, the amorphous one of lowest energy was annealed by the learned potential PET-MAD. The amorphous ones were 5 from NEP89. VASP, in r²SCAN+rVV10 without spin, then relaxed each glass's atoms at 0 K. Springs hindered gas molecules from forming while it was hot. The density is an input. So fast a quench leaves far more dangling bonds than a real film has, and the composition may really crystallise or unmix.", "remarks": ["Some of these results are doubtful; see the notes after them."], "cell": "Number 5 of 5. One cell's values scatter about the glass's.", "atoms_in_the_cell": {"C": 83, "H": 62}, "structure": {"method": "A learned potential's quench, last relaxed in r²SCAN+rVV10 by our DFT code.", "cubic_cell_side_angstrom": 9.878, "positions_angstrom": {"C": [[9.31, 4.97, 0.67], [4.57, 9.58, 6.21], [2.17, 5.53, 5.5], [4.77, 2.08, 1.93], [9.77, 8.57, 9.74], [5.26, 5.68, 0.11], [0.59, 6.81, 1.67], [2.2, 8.27, 7.45], [2.49, 0.74, 3.2], [7.71, 9.34, 1.76], [8.14, 9.32, 3.03], [5.42, 3.24, 9.71], [8.7, 7.51, 7.75], [6.8, 8.48, 1.0], [6.21, 6.33, 7.26], [0.17, 1.16, 0.12], [2.47, 8.24, 1.43], [5.23, 5.9, 1.44], [2.43, 4.36, 0.57], [3.78, 1.29, 1.15], [7.57, 0.86, 7.71], [1.68, 7.37, 2.28], [9.7, 0.02, 6.84], [8.17, 4.46, 3.61], [8.93, 6.21, 8.33], [1.54, 9.81, 4.08], [0.14, 4.06, 9.63], [6.65, 6.21, 4.79], [2.29, 4.25, 2.02], [0.92, 4.41, 2.64], [8.15, 7.53, 6.38], [2.11, 3.4, 8.29], [2.32, 9.65, 6.77], [2.34, 6.81, 3.43], [4.95, 2.64, 7.48], [9.78, 4.86, 6.31], [5.77, 2.25, 8.64], [2.11, 3.62, 6.96], [3.83, 6.68, 3.36], [6.92, 7.34, 3.84], [5.32, 8.47, 6.36], [8.49, 8.46, 5.34], [0.04, 5.46, 2.0], [9.18, 5.0, 7.67], [9.17, 3.72, 8.47], [3.71, 0.39, 7.21], [1.96, 9.52, 0.91], [8.76, 5.67, 2.94], [5.42, 7.45, 7.42], [1.53, 4.05, 9.47], [2.48, 9.35, 5.23], [4.96, 4.13, 7.15], [8.74, 3.21, 3.31], [9.85, 7.26, 0.45], [6.71, 1.29, 8.78], [3.73, 7.8, 1.16], [2.96, 2.66, 6.18], [5.61, 2.91, 1.27], [1.13, 0.62, 7.17], [4.89, 1.77, 3.38], [2.9, 2.45, 4.86], [0.57, 9.65, 0.37], [2.64, 0.64, 1.87], [8.61, 9.87, 7.81], [6.11, 4.89, 7.79], [8.09, 1.87, 3.4], [7.47, 1.68, 6.47], [7.81, 8.35, 4.06], [7.1, 4.78, 4.43], [0.12, 3.16, 2.57], [8.94, 8.65, 8.54], [9.18, 6.21, 9.74], [4.32, 6.82, 1.97], [1.41, 4.73, 6.29], [9.03, 0.64, 3.34], [0.15, 0.49, 4.49], [1.65, 6.43, 4.53], [3.93, 1.89, 6.99], [7.17, 6.57, 6.16], [3.59, 1.33, 4.11], [3.89, 9.86, 4.87], [9.42, 9.49, 5.55], [6.05, 4.66, 9.31]], "H": [[4.15, 5.72, 3.77], [9.34, 1.49, 0.87], [1.16, 1.58, 6.66], [2.64, 3.23, 2.27], [7.03, 4.43, 7.44], [5.8, 8.52, 1.44], [3.36, 1.91, 0.35], [8.33, 4.52, 0.9], [6.72, 8.78, 9.84], [3.23, 5.33, 5.48], [4.27, 7.44, 4.02], [9.6, 2.93, 7.86], [2.23, 3.06, 4.28], [9.51, 5.7, 5.7], [5.58, 0.93, 3.48], [7.06, 4.66, 9.71], [2.72, 2.56, 8.58], [7.98, 6.16, 2.37], [4.03, 4.61, 7.48], [9.65, 0.75, 2.45], [9.53, 1.31, 9.07], [7.1, 7.43, 1.01], [2.52, 9.71, 9.85], [3.0, 7.61, 7.12], [9.83, 2.95, 1.5], [8.41, 1.71, 5.92], [4.25, 8.18, 0.29], [5.78, 8.18, 5.42], [3.02, 4.88, 2.49], [6.36, 7.33, 2.92], [2.21, 8.33, 8.53], [6.39, 3.42, 1.83], [1.26, 7.8, 7.15], [0.73, 2.32, 2.9], [4.35, 9.25, 4.1], [7.4, 1.79, 4.22], [1.04, 4.63, 3.69], [3.44, 4.52, 0.26], [2.51, 8.27, 5.18], [5.34, 2.61, 3.92], [4.36, 3.39, 9.57], [8.17, 3.41, 8.77], [6.61, 4.01, 5.01], [0.62, 6.72, 4.59], [7.46, 1.77, 2.51], [9.36, 3.96, 5.83], [4.7, 7.52, 8.22], [8.07, 0.3, 1.19], [7.02, 1.07, 9.8], [0.29, 1.49, 4.92], [4.97, 4.25, 6.07], [1.03, 1.83, 0.19], [6.7, 1.25, 5.83], [1.27, 8.91, 3.52], [5.57, 6.14, 4.91], [1.22, 0.84, 8.22], [4.33, 0.51, 0.62], [3.96, 0.12, 8.24], [7.19, 2.71, 6.68], [5.86, 5.32, 2.12], [4.49, 6.17, 9.39], [9.05, 6.39, 3.69]]}}, "density": {"method": "It's an input.", "g_per_cm3": 1.82}, "pressure": {"method": "The static pressure at that density, in r²SCAN+rVV10 by our DFT code.", "known_error": "It was within 1.5 GPa of VASP's in 19 films. It depends on the quench, and isn't a prediction of a deposited film's stress.", "gpa": 6.0}, "thermal_conductivity": {"method": "Calculated by the harmonic theory of Allen and Feldman, in r²SCAN+rVV10 without spin, by our plane-wave PAW DFT code. That relaxed the cell's atoms again at its volume, to 0.003 eV/Å, and found its force constants by perturbation theory, at 500 eV and the k-point (¼, ¼, ¼). They were interpolated to 4×4×4 wavevectors. The long-ranged forces of the Born charges are left out in this cell, where the filled and empty levels at that k-point, which may be a defect's, lie within 0.5 eV, and the levels there are smeared by 0.05 eV. A mode's diffusivity sums its couplings to the others by the heat flux, and we gave that sum's delta function a Gaussian's standard deviation of 2.5 meV, which is four spacings of the lower half of the modes. The modes have Bose–Einstein statistics, and the structure is frozen at every temperature. Anharmonicity, the long free paths of sound waves, any electrons' heat and a film's interfaces are left out.", "known_error": "It failed its check, and can read far too low. For 17 films of silicon nitride, silicon and carbon at room temperature, it gave a median 0.7 of the measured value, and 0.4 to 1.0 for eight in ten. It told them apart no better than one constant does. Hydrogenated silicon came out at a third of the measured value, and a bulk diamond-like carbon at under a tenth. Three carbon films read 0.8 to 1.5 at room temperature, and 0.4 to 0.9 at 100 K.", "at_300_k_w_per_m_k": 0.943, "along_x_y_and_z_at_300_k_w_per_m_k": [0.746, 1.03, 1.05], "by_temperature_w_per_m_k": {"100 K": 0.343, "150 K": 0.538, "200 K": 0.701, "250 K": 0.834, "300 K": 0.943, "400 K": 1.1, "500 K": 1.21, "600 K": 1.29}}, "notes_on_the_results": {"remarks": ["1 of the 6 melts ended with crystallites or stacked layers, and is left out.", "The cells together hold free molecules, which a real film might lose: 1 CH4."]}, "run_times": ["r²SCAN+rVV10 relaxation, perturbation theory and Allen–Feldman sums in our DFT code (145 atoms): 523 s on 16 vCPUs (AMD EPYC)."]}